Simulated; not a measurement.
{"formula": "AuGaSe2", "space_group": "P4_2/m", "property": "quasiparticle band gap", "method": {"name": "G₀W₀ from r²SCAN, without phonons or spin–orbit coupling, but for the values that name the coupling", "program": "dft", "known_error": "In our tests on 16 compounds of silver, whose filled d levels lie near the valence top, G₀W₀ from r²SCAN was 0.2 eV narrower than the measured gap on average."}, "notes": ["For the gap with spin–orbit coupling, each band edge is moved as the coupling moves it in r²SCAN.", "Excitons absorb light below this gap: by some tens of meV in a covalent semiconductor, by up to several tenths of an eV in an oxide, and by 1 to 4 eV where molecular ions or separate groups, such as NO₂⁻ or VO₄³⁻, hold them.", "The DFT code gives the quasiparticle levels, and our own scripts extrapolate them in plane waves and k-points and interpolate them onto a denser mesh of k-points.", "Coordinates of k are in the reciprocal axes of the conventional cell."], "caution": "The crystal's structure or ground state is in some doubt; see the notes after the results.", "values": {"band_gap_eV": 3.35, "gap_type": "indirect", "valence_top_at": "R", "conduction_bottom_at": "Γ", "least_direct_gap_eV": 3.94, "least_direct_gap_at": "near k = (0.11, 0.18, 0.25)", "numerical_error_eV": 0.07, "quasiparticle_weight_at_valence_top": 0.78, "quasiparticle_weight_at_conduction_bottom": 0.8, "gap_between_the_same_states_in_r²SCAN_eV": 2.19, "gap_between_the_same_states_with_bare_exchange_eV": 8.5, "band_gap_with_spin_orbit_eV": 3.25, "least_direct_gap_with_spin_orbit_eV": 3.79}, "structure": {"cell": {"a": 5.976, "c": 6.378}, "sites": [["Au", "2c", 0, 0.5, 0], ["Ga", "2e", 0, 0, 0.25], ["Se", "4j", 0.252, 0.1824, 0]], "relaxed_in": "r²SCAN+rVV10", "starting_structure": "a calculated one from the Open Quantum Materials Database"}, "ground_state": {"method": "r²SCAN+rVV10", "program": "dft", "energy_above_hull_meV_per_atom": 81, "band_gap_eV": 2.15, "band_gap_with_spin_orbit_eV": 2.06, "magnetic_order": "none"}, "notes_on_the_results": {"notes": ["G₀W₀ starts from r²SCAN without rVV10, whose gap on this structure is 2.19 eV.", "On 32 k-points, with the screening and the empty bands cut off at 100 eV, G₀W₀'s gap is an unconverged 3.11 eV. Extrapolating the mesh, from 16 and 32 points, changes that by +0.02 eV. Extrapolating the basis, by runs with harder PAW files and cutoffs of up to 260 eV on a coarser mesh, and by a remainder that is fitted to higher cutoffs in small cells, changes it by +0.22 eV. The numerical error is about ±0.07 eV, mostly from the basis.", "The remaining notes are on the crystal's structure and ground state.", "Learned potentials relaxed some other structures of this formula and put them higher, and DFT didn't calculate them, so one may still be lower."]}, "run_times": {"this_property": ["G₀W₀@r²SCAN quasiparticle energies with their ground state, 4 runs (8 atoms): from 8 s (2 k-points, 581 bands, 100 eV screening cutoff) to 25 s (2 k-points, 1,168 bands, 165 eV screening cutoff) on 4 vCPUs (AMD EPYC), summing to 69 s.", "G₀W₀@r²SCAN quasiparticle energies with their ground state, 2 runs (8 atoms): 15 s (32 k-points, 581 bands, 100 eV screening cutoff) and 28 s (2 k-points, 2,241 bands, 260 eV screening cutoff) on 16 vCPUs (AMD EPYC).", "r²SCAN+rVV10 single point with band energies, 2 runs (8 atoms, 36 k-points): 6 s (bands at 5 k-points) and 6 s (bands at 1 k-point) on 4 vCPUs (AMD EPYC).", "r²SCAN single point, 2 runs (8 atoms): 8 s (36 k-points) and 14 s (200 k-points) on 4 vCPUs (AMD EPYC).", "r²SCAN single point with band energies, 4 runs (8 atoms, 36 k-points): from 9 s (bands at 15 k-points) to 13 s (bands at 33 k-points) on 4 vCPUs (AMD EPYC), summing to 42 s.", "r²SCAN+SOC single point with band energies (8 atoms, 36 k-points, with a search for the band edges over many further k-points): 11 s on 16 vCPUs (AMD EPYC).", "Together these used 24 vCPU-minutes."]}}